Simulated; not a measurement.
{"formula": "Ga14AlSn", "space_group": "P4/mmm", "property": "Mössbauer parameters", "of": {"nucleus": "119Sn"}, "method": {"name": "r²SCAN", "program": "dft", "known_error": "In our tests its isomer shifts missed 27 measured ones by 0.12 mm/s on average, and its splittings were typically a quarter off, and too large for tin(II)."}, "notes": ["The parameters are for atoms at rest. Velocities are for the γ ray of 23.87 keV. The splitting has the sign of eQVzz, for the excited level's tabulated quadrupole moment Q of −132 mb (Stone, IAEA, INDC(NDS)-0833, 2021).", "The isomer shift is against CaSnO₃ or SnO₂, from the density at the nucleus by a straight line that is fitted to the measured shifts of 27 sites. How well it ranks similar crystals hasn't been tested.", "Spin–orbit coupling is left out, which can move the gradients at and beside Sn. In our tests it moved some heavy elements' by next to nothing, and Bi's in Bi₂Se₃ by over half.", "The remaining notes are on the crystal's structure and ground state.", "r²SCAN puts grey tin, the reference for Sn, about 0.1 eV per atom too far below white tin, the metal (against the real difference in Mehl et al., arXiv:2010.07168). So a metal's formation energy can be about 0.1 eV too high for each Sn atom, as our fit to measured intermetallics also finds, with a wide scatter. That changes its energy above the hull only where elemental Sn is a competing phase."], "structure": {"cell": {"a": 5.752, "c": 8.899}, "sites": [["Ga", "1a", 0, 0, 0], ["Ga", "1c", 0.5, 0.5, 0], ["Ga", "2e", 0, 0.5, 0.5], ["Ga", "2f", 0, 0.5, 0], ["Ga", "8r", 0.2441, 0.2441, 0.2441], ["Al", "1b", 0, 0, 0.5], ["Sn", "1d", 0.5, 0.5, 0.5]], "relaxed_in": "r²SCAN", "starting_structure": "a calculated one from the Alexandria database"}, "values": {"sites": {"Sn": {"isomer_shift_mm_per_s": 2.58, "quadrupole_splitting_mm_per_s": -0.49, "Vzz_1e21_V_per_m2": 5.86, "asymmetry": 0, "Vzz_axis": "along c"}}}, "ground_state": {"method": "r²SCAN", "program": "dft", "energy_above_hull_meV_per_atom": 161, "magnetic_order": "none"}, "notes_on_the_results": {"notes": ["At Sn, a coarser mesh of k-points changes the quadrupole splitting by 0.03 mm/s.", "By Löwdin's projections, Sn's valence shell holds 1.40 s and 2.24 p electrons, of which the p orbital along the axis of Vzz holds 0.71 electrons, and the two across it 0.76 each on average. These counts move charge from anions to cations, so they compare only between sites with like neighbours, and to about 0.03 electron. In our tests an imbalance of under 0.2 electron followed the gradient poorly. In a few test crystals an s electron was worth about +3.6 mm/s of shift, and a p electron −0.4."]}, "run_times": {"this_property": ["r²SCAN single point with electric field gradients (16 atoms, 640 k-points): 7 s on 16 vCPUs (AMD EPYC).", "r²SCAN single point with electric field gradients (16 atoms, 294 k-points): 54 s on 4 vCPUs (Intel Xeon).", "r²SCAN single point (16 atoms, 720 k-points): 31 s on 16 vCPUs (Intel Xeon).", "Together these used 14 vCPU-minutes."]}}